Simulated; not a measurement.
{"formula": "K2AlF5·H2O", "space_group": "Cmcm", "property": "point defect", "of": {"defect": "F on O's site"}, "method": {"name": "HSE06 supercell at one k-point, with the atoms held where r²SCAN left them after a search in PBEsol, and corrected for its size", "program": "VASP 6.6.1, with our DFT code for the band gap and the permittivities, and pydefect 0.10.1 for the correction"}, "notes": ["Charges from +1 to −1 were calculated, in a supercell of 88 atoms whose images lie 11.0 Å apart. There, at one mean-value k-point, away from Γ, VASP relaxed eleven defect structures with PBEsol, and then, with r²SCAN, the best at each charge that the defect held. A relaxation stops, often at its first step in the second functional, once it is predicted to gain under 4 meV more in the first or 8 meV in the second, and that gain is counted. One that runs out of steps may have up to 50 meV left. The size correction (after Kumagai and Oba) uses a static permittivity of 5.5 to 6.1 by axis.", "Only the nearest neighbours are listed, so longer bonds may be left out.", "The remaining notes are on the crystal's structure and ground state.", "The gap in r²SCAN is typically 20 to 30% too narrow, by our tests."], "caution": "Some of these results are doubtful; see the notes after them.", "values": {"host_band_gap_eV": 8.35, "stable_charges": [1, -1], "transition_levels": [{"charges": "+1/-1", "above_valence_band_eV": 4.99, "below_conduction_band_eV": 3.37}]}, "structure": {"cell": {"a": 9.045, "b": 7.992, "c": 7.489}, "sites": [["K", "8g", 0.2161, 0.2809, 0.25], ["Al", "4a", 0, 0, 0], ["O", "4c", 0, 0.5315, 0.25], ["H", "8f", 0, 0.3938, 0.6474], ["F", "4c", 0, 0.0016, 0.25], ["F", "8e", 0.1967, 0, 0], ["F", "8f", 0, 0.2238, 0.5]], "relaxed_in": "r²SCAN", "starting_structure": "a measured one from the Crystallography Open Database"}, "ground_state": {"method": "r²SCAN", "program": "our DFT code", "energy_above_hull_meV_per_atom": 0, "magnetic_order": "none"}, "notes_on_the_results": {"notes": ["VASP then ran HSE06 on three of the defect's structures and on the perfect cell, with the atoms held. Those are the states that were stable in r²SCAN or might become so, and the hybrid hasn't tested any other charge. The valence-band top is the perfect cell's highest level, moved by r²SCAN's step from its k-point to the true top, and the gap of 8.4 eV is HSE06's by our DFT code.", "As the Fermi level rises through the gap, the defect's charge goes from +1 to −1. (+1/−1) lies 4.99 eV above the valence-band top and 3.37 eV below the conduction-band bottom. It takes more than one electron at once (negative U), and there the charge 0 lies 1.55 eV higher.", "Counting from the valence-band top, the study from r²SCAN's energies, in the same gap, has (+1/−1) at 4.85 eV.", "At a charge of +1, it has 2 H at 1.16 Å, where O had 2 H at 0.97 Å, and lies 0.5 Å off the site. At a charge of −1, it has 2 H at 1.51 to 1.81 Å, where O had 2 H at 0.97 Å (of which 1 H is now 2.53 Å away), and lies 1.0 Å off the site, and 2 H atoms have moved 1.4 to 1.5 Å off their sites.", "At a charge of −1 at least one starting structure didn't settle, or rearranged the whole cell, and is left out.", "HSE06 often makes so wide a gap too narrow, by a few tenths of an eV or, in the widest, by over 2 eV, so levels may lie further from one edge or both than is given, and one just inside the true gap may be missed."], "on_the_method": {"known_error": "This sort of defect wasn't checked systematically, but donors' levels deeper than 0.1 eV were 0.3 eV from measured ones on average, and anion vacancies' 0.5 eV."}}, "run_times": {"this_property": ["Our DFT code, r²SCAN single point (22 atoms, 36 k-points): 26 s on 4 vCPUs (Intel Xeon).", "Our DFT code, HSE06 single point (22 atoms, 3×3×3 k-mesh): 17 s on 16 vCPUs (AMD EPYC).", "Our DFT code, r²SCAN single point with band energies (22 atoms, 64 k-points, bands at 4 k-points): 22 s on 4 vCPUs (Intel Xeon).", "Our DFT code, r²SCAN DFPT Γ-point phonons, permittivity and Born charges with their ground state (22 atoms, 36 k-points, further k-points of its own for the field's response): 30 s on 16 vCPUs (AMD EPYC).", "pydefect, finite-size charge corrections, 12 runs: 1 to 3 s each on 4 vCPUs, summing to 24 s.", "Its runs, timed or not, include those on the perfect crystal, and the semilocal search for the defect's structures."]}}